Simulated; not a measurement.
{"formula": "Ti2AgSn", "space_group": "P4/mmm", "property": "optical response and colour of a metal", "method": {"name": "r²SCAN", "program": "dft", "known_error": "In our tests on 21 metals, its reflectance near 633 nm missed the measured one by 4 percentage points in the median, but by 19 to 28 in copper, TiN and AuAl₂, and in an earlier test by 38 in VN."}, "notes": ["The spectrum is that of independent particles, without local fields or spin–orbit coupling. The free electrons' damping isn't calculated, but taken as 0.1 eV. The transitions between bands are smeared by 0.1 eV, and their lifetimes, which would smooth peaks and dips, are left out.", "A reflectance is a flat surface's at normal incidence, and the colour is that of its mirror reflection in daylight. They and ε are means over polarisations. The film is free-standing and has that mean ε, and the sunlight is AM1.5G. The sphere is far smaller than the wavelength, and a value for a range is a mean over photon energy.", "r²SCAN puts the filled d bands of Ag too high, so any transitions from them begin too low, in a true metal by some tenths of an eV. These are the figures of the magnetic order that is given, and can change much with that order. The plasma energy and colour can be far off if the moments are false.", "The lowest plasmon is taken as the first energy at which ε₁ rises through zero with an ε₂ under 2, or under 5 if that zero is sharp. The strongest peak of energy loss can lie far higher. Over 8 eV ε₁ often grazes zero, so the plasmon can be many eV wide, and another zero could have counted. Its energy hasn't been tested against measurement.", "The remaining notes are on the crystal's structure and ground state.", "r²SCAN can give a metal moments that are too large, or that the real one lacks, and can choose the wrong order."], "structure": {"cell": {"a": 4.122, "c": 4.286}, "sites": [["Ti", "2e", 0, 0.5, 0.5], ["Ag", "1a", 0, 0, 0], ["Sn", "1c", 0.5, 0.5, 0]], "relaxed_in": "r²SCAN", "starting_structure": "a calculated one from the Alexandria database"}, "values": {"unscreened_plasma_energy_of_free_electrons_eV": 3.04, "least_unscreened_plasma_energy_over_polarisations_eV": 1.37, "polarisation_of_plasmon_and_onset": "across c", "lowest_plasmon_eV": 14.37, "interband_onset_eV": null, "reflectance_percent": {"450 nm": 49, "550 nm": 49, "633 nm": 50, "650 nm": 50}, "permittivity_at_633_nm": {"ε1": 3.3, "ε2": 19}, "interband_ε2": {"0.5 eV": 24, "0.75 eV": 28, "1 eV": 34, "1.25 eV": 31, "1.5 eV": 24, "2 eV": 18, "3 eV": 11, "5 eV": 11}, "colour_CIELAB": {"L*": 76, "a*": 0, "b*": 2, "C*": 2}, "sunlight_absorbed_by_an_opaque_piece_percent": 47, "daylight_through_a_10_nm_film_percent": 26, "width_of_hyperbolic_range_eV": 0.0, "absorption_of_a_small_sphere_in_water_um2_per_um3": {"400 to 700 nm": 16, "700 to 1350 nm": 5.0}, "mean_interband_ε2_from_800_to_2500_nm": 30}, "ground_state": {"method": "r²SCAN", "program": "dft", "energy_above_hull_meV_per_atom": 58, "magnetic_order": "antiferromagnetic"}, "notes_on_the_results": {"notes": ["The free electrons' plasma energy is 3.04 eV (3.6 across c and 1.4 along c). The plasmon is given for light polarised across c, where the crystal conducts best. That polarisation's ε₁ first rises through zero at 0.49 eV, but with an ε₂ of 33 that is too damped to count as a plasmon. The lowest zero that is sharp, or has little loss, is the plasmon at 14.37 eV.", "Up to 8 eV, the mean ε₂ of the transitions between bands has local peaks of 34 at 1.1 eV and 12 at 4.8 eV. For light polarised across c, the ε₂ of the transitions between bands is already over 1 at 0.3 eV, the lowest energy that is looked at, so no onset is given. A clear window, in which it stays under 1 just above the plasmon, is looked for only where the plasmon lies under 5 eV.", "At 633 nm, by axis, ε is 5.3 + 19i across c and −0.60 + 18i along c. Depending on the polarisation, it reflects 49% across c and 53% along c, a contrast of 4 points.", "The absorption of a small sphere of it in water has no strong, clear peak between 0.5 and 5 eV, but rises to 41 μm² per μm³ by 5 eV. The sphere's plasmon needs ε₁ near −3.5 and a small ε₂.", "From 1.53 eV to 2.78 eV, ε₁ is negative for one polarisation and positive for another, and that is the widest of several such stretches. But to count as hyperbolic it has to be larger in size than ε₂ in both, and no such range is 0.05 eV wide. Within that stretch it comes nearest at 2.67 eV, where ε is 1.8 + 17i across c and −1.2 + 12i along c."]}, "run_times": {"this_property": ["r²SCAN single point with independent-particle optics (8 atoms, 576 k-points, 121 bands, k·p interpolation between the k-points, spin-polarised): 4.3 min on 4 vCPUs (AMD EPYC)."]}}